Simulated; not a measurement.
{"formula": "Cr2PdC", "space_group": "R3m", "property": "relaxed structure and formation energy", "method": {"name": "r²SCAN", "program": "dft", "known_error": "On magnetic metals in our tests, it missed measured formation enthalpies by 0.08 eV per atom and volumes by 2% on average. Its competing phases and elements may have used any of our builds. Put on one zero, their energies agreed within 0.13 meV per atom in nine of ten, but about one magnetic run in fifty ended in another state."}, "notes": ["A learned potential took the relaxation's first steps, and DFT finished it. No distortion of lower symmetry was looked for, except any that an order of spins or orbitals brings, so the crystal may be unstable against one.", "The hull is built from a list of measured and predicted phases of these elements, in the same method. Most of those were relaxed by a learned potential and then loosely by DFT, which in a few left the potential's cell as it was.", "In our tests the cohesive energies of 22 transition metals missed by 0.4 eV per atom on average, and a compound carries its elements' errors in proportion.", "The states at the Fermi level are averaged over about 0.1 eV.", "A label such as Cr1 counts that element's sites, in the structure's order.", "Our list of phases has no other structure of this formula, so none was compared.", "r²SCAN puts the magnetic metals Cr, Fe and Co too low in energy beside many of their compounds, so one that has been made can seem unstable, most of all where that element is among its competing phases. In our tests, the formation energies of CoSb, Co₂P, Zr₂Co, HfCo₂, FeGe, FeSi and Cr₃Si lay about 0.1 to 0.2 eV per atom above measured ones, but those of Pt's alloys with Cr or Fe (CrPt₃, FePt, FePt₃ and Fe₃Pt) lay about as far below.", "r²SCAN can give a metal moments that are too large, or that the real one lacks, and can choose the wrong order."], "structure": {"cell": {"a": 2.952, "c": 19.051}, "sites": [["Cr", "3a", 0, 0, 0], ["Cr", "3a", 0, 0, 0.2227], ["Pd", "3a", 0, 0, 0.4436], ["C", "3a", 0, 0, 0.6114]], "relaxed_in": "r²SCAN", "before_relaxation": {"source": "a calculated one from the Alexandria database", "space_group": "R3m", "cell": {"a": 2.848, "c": 19.341}, "sites": [["Cr", "3a", 0, 0, 0], ["Cr", "3a", 0, 0, 0.2251], ["Pd", "3a", 0, 0, 0.4456], ["C", "3a", 0, 0, 0.6118]]}}, "values": {"formation_energy_eV_per_atom": 0.01, "energy_above_hull_meV_per_atom": 86, "cohesive_energy_eV_per_atom": 4.66, "band_gap_eV": 0.0, "states_at_fermi_level_per_eV_per_atom": 0.57, "unenhanced_sommerfeld_coefficient_mJ_per_K2_per_mol_of_atoms": 1.34, "density_g_per_cm3": 7.7, "volume_Å3_per_atom": 11.98, "magnetic_order": "ferrimagnetic", "kind_of_order_is_decided_in_this_method": true, "net_moment_μB_per_formula_unit": 0.15, "dimensions_of_bonding": 3, "is_polar": true, "nearest_neighbours_Å": {"Cr–C": 2.0, "Cr–Pd": 2.71}, "neighbours": {"Cr1": "3 C at 2.00 Å, 3 Pd at 2.71 Å and 9 Cr (3 at 2.71 and 6 at 2.95 Å)", "Cr2": "3 C at 2.00 Å, 9 Cr (3 at 2.71 and 6 at 2.95 Å) and 3 Pd at 2.74 Å", "Pd": "6 Cr (3 at 2.71 and 3 at 2.74 Å) and 6 Pd at 2.95 Å", "C": "6 Cr at 2.00 Å [CCr₆ octahedron, angles 85 to 95°]"}, "lowest_mixture_of_other_formulas": [{"formula": "CrPd", "space_group": "P4/mmm", "share_of_atoms": 0.5, "formation_energy_eV_per_atom": -0.149, "structure_is_by_analogy": true}, {"formula": "Cr3C2", "space_group": "Pnma", "share_of_atoms": 0.417, "formation_energy_eV_per_atom": -0.004, "structure_is_from": "the Materials Project"}, {"formula": "C", "share_of_atoms": 0.083}], "energy_above_that_mixture_meV_per_atom": 86}, "notes_on_the_results": {"notes": ["Through its 3 C, each Cr shares edges with 3 Cr, and corners with 9 Cr (Cr–C–Cr 95 to 180°). That count leaves out Pd.", "The formation energy is relative to antiferromagnetic bcc Cr, fcc Pd (ferromagnetic in r²SCAN, unlike the real metal; the moments lower that metal by about 10 meV per Pd atom) and graphite."]}, "run_times": {"relaxation_and_ground_state": ["The learned potential PET-OMat, first guess at the structure, which DFT may not use (4 atoms): 8 s on 4 vCPUs (AMD EPYC).", "r²SCAN single point (4 atoms, 256 k-points, spin-polarised): 64 s on 4 vCPUs (AMD EPYC).", "r²SCAN relaxation, 2 runs (4 atoms): 15 s (800 k-points, 6 steps) and 30 s (1,024 k-points, spin-polarised, 7 steps) on 4 vCPUs (AMD EPYC).", "r²SCAN relaxation, 2 runs (spin-polarised): 19 s (8 atoms, 360 k-points, 7 steps) and 23 s (4 atoms, 5,324 k-points, 5 steps) on 16 vCPUs (AMD EPYC).", "r²SCAN single point, 15 runs (light settings): from 6 s (4 atoms, 722 k-points) to 32 s (8 atoms, 392 k-points, spin-polarised) on 4 vCPUs (AMD EPYC), summing to 3.7 min.", "r²SCAN single point, 4 runs (spin-polarised): from 12 s (8 atoms, 392 k-points, light settings) to 33 s (8 atoms, 968 k-points) on 16 vCPUs (AMD EPYC), summing to 74 s.", "r²SCAN single point with band energies (4 atoms, 5,324 k-points, bands at 522 k-points, spin-polarised): 19 s on 16 vCPUs (AMD EPYC).", "Together these used 58 vCPU-minutes."]}}